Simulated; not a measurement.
{"formula": "RhSiTe3", "space_group": "R-3", "property": "infrared spectrum", "method": {"name": "r²SCAN+rVV10, from the harmonic vibrations at Γ and the Born charges, with the response to a field in r²SCAN", "program": "dft", "known_error": "In our tests of r²SCAN on 200 measured infrared and Raman lines of 41 crystals, half of the frequencies were within 1.6% and nine in ten within 7%, soft ones worst, but no intensity was compared with a measurement."}, "notes": ["By symmetry, the optical modes are 5Ag + 5Eg, seen in Raman spectra alone; and 4Au + 4Eu, seen in infrared spectra alone.", "Only a few kinds of bond are examined in naming a mode's motion, so it may also stretch others.", "The lines are at their harmonic, transverse frequencies. Stability away from Γ wasn't calculated. Intensities are areas, averaged over directions and for a mole of the formula as it's written. A relative one has the largest as 100, and is null where symmetry forbids the line. Brackets give the direction of the field that is absorbed. Only the main shares of the kinetic energy are given.", "The values leave out spin–orbit coupling.", "The remaining notes are on the crystal's structure and ground state.", "Without spin–orbit coupling, a narrow gap in r²SCAN+rVV10 of a compound of Sb, Te, Hg or Tl can be too wide as well as too narrow.", "With spin–orbit coupling a gap in r²SCAN+rVV10 is usually too narrow, so it needn't be nearer the real one than the gap without."], "values": {"infrared_active_lines": 8, "strongest_line_cm-1": 362, "its_intensity_km_per_mol": 111, "total_intensity_km_per_mol": 161, "highest_polar_longitudinal_frequency_cm-1": 364, "lines": [{"frequency_cm-1": 87, "symmetry": "Ag", "relative_intensity": null, "raman_active": true, "kinetic_energy": "Te 74%, Rh 26%"}, {"frequency_cm-1": 90, "symmetry": "Au (∥ c)", "relative_intensity": 0, "raman_active": false, "kinetic_energy": "Te 65%, Si 32%"}, {"frequency_cm-1": 101, "symmetry": "Eg", "relative_intensity": null, "raman_active": true, "kinetic_energy": "Te 92%"}, {"frequency_cm-1": 105, "symmetry": "Eu (⊥ c)", "relative_intensity": 35, "raman_active": false, "kinetic_energy": "Te 95%"}, {"frequency_cm-1": 107, "symmetry": "Eg", "relative_intensity": null, "raman_active": true, "kinetic_energy": "Te 93%"}, {"frequency_cm-1": 122, "symmetry": "Eu (⊥ c)", "relative_intensity": 2, "raman_active": false, "kinetic_energy": "Te 94%"}, {"frequency_cm-1": 134, "symmetry": "Eg", "relative_intensity": null, "raman_active": true, "kinetic_energy": "Te 99%"}, {"frequency_cm-1": 139, "symmetry": "Ag", "relative_intensity": null, "raman_active": true, "kinetic_energy": "Te 100%"}, {"frequency_cm-1": 145, "symmetry": "Au (∥ c)", "relative_intensity": 0, "raman_active": false, "kinetic_energy": "Te 99%"}, {"frequency_cm-1": 150, "symmetry": "Ag", "relative_intensity": null, "raman_active": true, "kinetic_energy": "Te 99%"}, {"frequency_cm-1": 176, "symmetry": "Au (∥ c)", "relative_intensity": 0, "raman_active": false, "kinetic_energy": "Rh 40%, Si 30%, Te 30%"}, {"frequency_cm-1": 195, "symmetry": "Ag", "relative_intensity": null, "raman_active": true, "kinetic_energy": "Rh 74%, Te 26%"}, {"frequency_cm-1": 197, "symmetry": "Eg", "relative_intensity": null, "raman_active": true, "kinetic_energy": "Rh 94%"}, {"frequency_cm-1": 199, "symmetry": "Eu (⊥ c)", "relative_intensity": 4, "raman_active": false, "kinetic_energy": "Rh 76%, Te 24%"}, {"frequency_cm-1": 214, "symmetry": "Au (∥ c)", "relative_intensity": 3, "raman_active": false, "kinetic_energy": "Rh 37%, Si 32%, Te 31%"}, {"frequency_cm-1": 356, "symmetry": "Eg", "relative_intensity": null, "raman_active": true, "kinetic_energy": "Si 90%"}, {"frequency_cm-1": 362, "symmetry": "Eu (⊥ c)", "relative_intensity": 100, "raman_active": false, "kinetic_energy": "Si 87%"}, {"frequency_cm-1": 503, "symmetry": "Ag", "relative_intensity": null, "raman_active": true, "kinetic_energy": "Si 99%", "motion": "stretches Si–Si"}]}, "structure": {"cell": {"a": 6.754, "c": 20.093}, "sites": [["Rh", "6c", 0, 0, 0.1654], ["Si", "6c", 0, 0, 0.4435], ["Te", "18f", 0.0039, 0.3718, 0.4196]], "relaxed_in": "r²SCAN+rVV10", "starting_structure": "a calculated one from the Alexandria database"}, "ground_state": {"method": "r²SCAN+rVV10", "program": "dft", "energy_above_hull_meV_per_atom": 31, "magnetic_order": "none"}, "notes_on_the_results": {"notes": ["The Born charges, as means over directions and each element's atoms, are −0.53 for Rh, 0.87 for Si and −0.11 for Te. A line's dipole needn't follow from the mean Born charges, since their principal values run from −0.13 to 1.37 for Si and from −0.61 to 0.58 for Te."]}, "run_times": {"this_property": ["r²SCAN+rVV10 finite-difference Γ-point phonons with their ground state (10 atoms, 98 k-points): 71 s on 16 vCPUs (Intel Xeon).", "r²SCAN DFPT permittivity and Born charges with their ground state (10 atoms, 98 k-points, further k-points of its own for the field's response): 52 s on 16 vCPUs (Intel Xeon).", "Together these used 33 vCPU-minutes."]}}